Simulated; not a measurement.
{"formula": "SrAg2F8", "space_group": "I422", "property": "dielectric response", "method": {"name": "r²SCAN perturbation theory, at 0 K", "program": "dft", "known_error": "In our tests against measurements, in r²SCAN, electronic permittivities under 5, in transition metals' compounds, were typically 10% off (4 crystals), and static ones under 20 were 4% off (85, mostly measured at room temperature)."}, "notes": ["The indices and the reflectance, at normal incidence, hold well below the gap and above the vibrations, and the polarisability is by Clausius and Mossotti's relation. A single permittivity is a mean over directions, and the single index and the reflectance follow from the mean electronic permittivity. The principal indices are listed lowest first, and the birefringence is their spread.", "Tensors have x along a and y in the plane of a and b, and a Born tensor is that of the atom at its site's listed position, with a row for each direction of the field.", "The listed frequencies are harmonic, at Γ and transverse, with each degenerate set given once. Stability away from Γ wasn't calculated.", "The static permittivity is for a cell that keeps its shape, so it leaves out any part from a piezoelectric strain.", "The remaining notes are on the crystal's structure and ground state.", "In our tests on oxides and fluorides of Cu or Ag that is beyond divalent, the gap in r²SCAN was typically 45 to 65% narrower than HSE06's, which may itself be too wide."], "values": {"static_permittivity": 4.88, "electronic_permittivity": 2.54, "ionic_permittivity": 2.33, "refractive_index": 1.6, "principal_refractive_indices": [1.573, 1.573, 1.638], "birefringence": 0.065, "reflectance_below_the_gap": 0.053, "electronic_polarisability_Å3_per_formula_unit": 14.2, "static_permittivity_tensor": [[4.83, 0, 0], [0, 4.83, 0], [0, 0, 4.98]], "electronic_permittivity_tensor": [[2.48, 0, 0], [0, 2.48, 0], [0, 0, 2.68]], "born_charges_e": [{"site": "Ag", "mean": 2.17, "tensor": [[2.2, 0.44, 0], [0.44, 2.2, 0], [0, 0, 2.1]]}, {"site": "Sr", "mean": 2.77, "tensor": [[2.45, 0, 0], [0, 2.45, 0], [0, 0, 3.41]]}, {"site": "F", "mean": -0.89, "tensor": [[-0.69, 0.25, -0.24], [0.15, -1.02, 0.56], [-0.15, 0.54, -0.95]]}], "infrared_active_frequencies_cm-1": [51, 103, 139, 141, 169, 219, 227, 248, 266, 480, 579, 583], "permittivity_that_each_adds": [0.06, 0.54, 0.38, 0.12, 0.18, 0.0, 0.24, 0.29, 0.18, 0.01, 0.18, 0.14], "other_optical_frequencies_cm-1": [39, 148, 195, 226, 240, 255, 265, 529, 535, 572], "highest_polar_longitudinal_frequency_cm-1": 631}, "structure": {"cell": {"a": 5.58, "c": 11.258}, "sites": [["Ag", "4d", 0, 0.5, 0.25], ["Sr", "2a", 0, 0, 0], ["F", "16k", 0.1705, 0.3194, 0.8684]], "relaxed_in": "r²SCAN", "starting_structure": "a calculated one, made by putting other elements into a structure from the Materials Project or the Crystallography Open Database and relaxing it with the learned potential PET-OMat"}, "ground_state": {"method": "r²SCAN", "program": "dft", "energy_above_hull_meV_per_atom": 0, "magnetic_order": "none"}, "notes_on_the_results": {"notes": ["Of the 2.33 that the ions add to the mean permittivity, 0.54 comes from the vibration at 103 cm⁻¹ (kinetic energy 64% Ag and 31% F), 0.38 from that at 139 cm⁻¹ (60% Sr and 33% F) and 0.29 from that at 248 cm⁻¹ (80% F and 18% Ag). The polar vibrations' mean frequency, weighted by what each adds and taken over inverse squares, is 153 cm⁻¹. That leaves out those under 103 cm⁻¹, which together add only 0.06.", "The lowest optical vibration's kinetic energy is 52% F and 48% Ag, and the highest one's 70% F and 30% Ag."]}, "run_times": {"this_property": ["r²SCAN DFPT Γ-point phonons, permittivity and Born charges with their ground state (11 atoms, 5×5×5 k-mesh, 6×6×6 k-mesh for the field's response in a reduced basis): 4.6 min on 16 vCPUs (Intel Xeon)."]}}